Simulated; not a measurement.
{"formula": "C14H12ClN3OS", "space_group": "P-1", "property": "refractive index and optical absorption", "method": {"name": "r²SCAN+rVV10 by independent particles, moved to HSE06's gap, without excitons, local fields, phonons or spin–orbit coupling", "program": "dft", "known_error": "In our tests on three crystals of molecules or rare-gas atoms the refractive index was 6 to 9% too high, partly because their relaxed cells are denser than the measured ones."}, "notes": ["Local fields, which are strong in a molecule or a molecular ion, would lower the index most along its bonds, and can halve the birefringence, though they hardly changed a carbonate's.", "The onsets rest on HSE06's gap, which is too narrow in such crystals, and leave out excitons, which lower a real edge and so take back much of that error, or reverse it. In our two tests, that gap lay 0.3 and 0.4 eV above the measured edge of absorption.", "Coordinates of k are in the reciprocal axes of the conventional cell.", "The remaining notes are on the crystal's structure and ground state.", "In a crystal of molecules, the gap in r²SCAN+rVV10 was typically 35 to 45% narrower than by G₀W₀ in our tests."], "structure": {"cell": {"a": 8.138, "b": 8.899, "c": 9.889, "alpha": 80.49, "beta": 65.38, "gamma": 85.59}, "sites": [["C", "2i", 0, 0.3399, 0.176], ["C", "2i", 0.0053, 0.7116, 0.9465], ["C", "2i", 0.0951, 0.7426, 0.6821], ["C", "2i", 0.1015, 0.8419, 0.9256], ["C", "2i", 0.1393, 0.7568, 0.4134], ["C", "2i", 0.1879, 0.92, 0.7809], ["C", "2i", 0.2727, 0.9988, 0.2473], ["C", "2i", 0.2851, 0.0653, 0.7531], ["C", "2i", 0.3036, 0.1981, 0.3914], ["C", "2i", 0.3458, 0.1434, 0.2562], ["C", "2i", 0.3729, 0.3351, 0.3928], ["C", "2i", 0.461, 0.2271, 0.1213], ["C", "2i", 0.4651, 0.638, 0.8785], ["C", "2i", 0.4885, 0.4153, 0.2573], ["H", "2i", 0.0662, 0.3496, 0.9416], ["H", "2i", 0.0337, 0.5841, 0.5814], ["H", "2i", 0.0766, 0.4391, 0.164], ["H", "2i", 0.1126, 0.8816, 0.0192], ["H", "2i", 0.1971, 0.1618, 0.7418], ["H", "2i", 0.2122, 0.1375, 0.4978], ["H", "2i", 0.2338, 0.9254, 0.4716], ["H", "2i", 0.3184, 0.075, 0.8473], ["H", "2i", 0.3369, 0.3794, 0.4972], ["H", "2i", 0.3715, 0.5758, 0.9827], ["H", "2i", 0.4075, 0.0732, 0.6488], ["H", "2i", 0.497, 0.1834, 0.0166], ["O", "2i", 0.2677, 0.9734, 0.1321], ["N", "2i", 0.094, 0.6879, 0.5575], ["N", "2i", 0.1852, 0.8696, 0.661], ["N", "2i", 0.2148, 0.8973, 0.3813], ["S", "2i", 0.0961, 0.6675, 0.2955], ["Cl", "2i", 0.4243, 0.413, 0.7421]], "relaxed_in": "r²SCAN+rVV10", "starting_structure": "a measured one from the Crystallography Open Database"}, "values": {"refractive_index_at_long_wavelengths": 1.88, "electronic_permittivity": 3.53, "refractive_index_at_589_nm": 1.96, "refractive_index_at_589_nm_by_polarisation": {"at 33° from a": 1.57, "at 54° from c": 2.03, "at 37° from c": 2.21}, "birefringence_at_long_wavelengths": 0.538, "birefringence_at_589_nm": 0.636, "abbe_number": 14, "onset_of_direct_absorption_at_1_per_μm_eV": 3.57, "onset_above_band_gap_eV": 0.24, "onset_of_direct_absorption_at_10_per_μm_eV": 3.66, "direct_absorption_at_589_nm_per_μm": 0, "efficiency_of_an_ideal_solar_cell_0.5_μm_thick_by_direct_absorption_percent": 1.1}, "ground_state": {"method": "r²SCAN+rVV10", "program": "dft", "energy_above_hull_meV_per_atom": 232, "magnetic_order": "none"}, "notes_on_the_results": {"notes": ["Every transition is moved up by 0.90 eV, which makes the least direct gap 3.39 eV, as in HSE06. The band gap in HSE06 is 3.34 eV, and without phonons nothing is absorbed between the two.", "The transition across r²SCAN+rVV10's least direct gap, at a point near k = (−0.2, 0.25, 0.42), is forbidden or nearly so: its Kane energy 2|p|²/m is under 0.01 eV. The first transition at that point whose mean Kane energy is 1 eV or more lies 1.31 eV higher.", "Some polarisation reaches 1 per μm at 3.53 eV, and at 3.73 eV all of them do, a spread of 0.20 eV. The first polarisation lies at 16° from c and the last at 29° from b, 88° apart.", "Up to 10 eV, the mean ε₂, smoothed by 0.1 eV, has 5 peaks, of which the lowest in energy and the most prominent are 3.0 at 3.9 eV, 4.1 at 4.8 eV, 3.5 at 6.0 eV and 2.2 at 7.1 eV."]}, "run_times": {"this_property": ["HSE06 single point with band energies (64 atoms, 18 k-points, bands at 8 k-points): 63 s on 32 vCPUs (Intel Xeon).", "r²SCAN+rVV10 single point with independent-particle optics (64 atoms, 36 k-points, 257 bands, k·p interpolation between the k-points): 1.7 min on 16 vCPUs (Intel Xeon).", "r²SCAN+rVV10 single point with independent-particle optics (64 atoms, 36 k-points, 1 k-point for the optics, 83 empty bands): 42 s on 16 vCPUs (AMD EPYC).", "Together these used 72 vCPU-minutes."]}}